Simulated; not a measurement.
{"formula": "V12Sn3P", "space_group": "Pmmm", "property": "Bader charges", "method": {"name": "r²SCAN, with Bader's analysis of the density", "program": "our DFT code", "known_error": "In our tests on over 100 crystals, our DFT code's and VASP's mean charges of an element differed by 0.01 e in the median, and by about 0.3 e at most, in perchlorates, where our DFT code's match a calculation with all the electrons."}, "notes": ["Sites are numbered by element in the order of the structure's list, and are given only where an element's atoms differ by 0.05 e or more.", "A Bader charge is not an oxidation state: in a salt it's usually smaller, and in an alloy it also counts how the atoms share the space.", "Our own script averages the atoms' charges, and gives any maximum of the density on a bond between two like atoms of a non-metal or metalloid to those atoms.", "Electrons between the atoms, as in an electride, count as an atom's unless the density has a maximum there.", "The values leave out spin–orbit coupling.", "The remaining notes are on the crystal's structure and ground state.", "r²SCAN can give a metal moments that are too large, or that the real one lacks, and can choose the wrong order."], "caution": "The crystal's structure or ground state is in some doubt; see the notes after the results.", "values": {"mean_charges_e": {"V": 0.44, "Sn": -1.24, "P": -1.6}, "charges_of_unlike_sites_e": {"V1": 0.41, "V2": 0.46, "V3": 0.47, "V4": 0.45, "V5": 0.43, "Sn1": -1.2, "Sn2": -1.26}, "mean_basin_volumes_Å3": {"V": 12.4, "Sn": 22.0, "P": 18.2}}, "structure": {"cell": {"a": 4.865, "b": 4.875, "c": 9.814}, "sites": [["V", "2m", 0, 0.2465, 0], ["V", "2n", 0, 0.2664, 0.5], ["V", "2s", 0.5, 0, 0.1259], ["V", "2s", 0.5, 0, 0.3844], ["V", "4x", 0.2621, 0.5, 0.2688], ["Sn", "1f", 0.5, 0.5, 0], ["Sn", "2q", 0, 0, 0.2535], ["P", "1h", 0.5, 0.5, 0.5]], "relaxed_in": "r²SCAN", "starting_structure": "a calculated one, made by putting other elements into a structure from the Materials Project or the Crystallography Open Database and relaxing it with the learned potential PET-OMat"}, "ground_state": {"method": "r²SCAN", "program": "our DFT code", "energy_above_hull_meV_per_atom": 61, "magnetic_order": "antiferromagnetic"}, "notes_on_the_results": {"notes": ["The remaining notes are on the crystal's structure and ground state.", "In its magnetic order, a distortion strains the crystal by up to 0.7% and shifts atoms by up to 0.07 Å, which is averaged out in the structure that is given."]}, "run_times": {"this_property": ["Our DFT code, r²SCAN single point with Bader charges (16 atoms, 392 k-points, spin-polarised): 5.8 min on 16 vCPUs (AMD EPYC)."]}}